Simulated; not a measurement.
{"formula": "Ba3SiS5", "space_group": "I4/mcm", "property": "effective masses", "method": {"name": "r²SCAN+rVV10 without spin–orbit coupling or phonons, as the bare bands' conductivity masses, averaged over each edge's carriers at 300 K", "program": "The DFT code and BoltzTraP2 26.3.1", "known_error": "In our tests against HSE06 with spin–orbit coupling, r²SCAN's mean masses were 8% off for the electrons of 12 semiconductors and 13% off for the holes of nine, which were mostly too light."}, "notes": ["A carrier's mass is the harmonic mean over directions.", "The distance to the next band is the least at one k-point, among the states within 0.1 eV of the edge.", "Coordinates of k are in the reciprocal axes of the conventional cell.", "The remaining notes are on the crystal's structure and ground state.", "The gap in r²SCAN+rVV10 is typically 20 to 30% too narrow, by our tests."], "structure": {"cell": {"a": 8.428, "c": 13.456}, "sites": [["Ba", "4a", 0, 0, 0.25], ["Ba", "8h", 0.1654, 0.6654, 0], ["Si", "4b", 0, 0.5, 0.25], ["S", "4c", 0, 0, 0], ["S", "16l", 0.1409, 0.6409, 0.3453]], "relaxed_in": "r²SCAN+rVV10", "starting_structure": "a calculated one from the Alexandria database"}, "values": {"electron_mass_mₑ": 1.2, "electron_masses_by_direction_mₑ": {"in the ab plane": 1.6, "along c": 0.87}, "electron_density_of_states_mass_mₑ": 1.3, "effective_density_of_conduction_states_at_300_K_per_cm3": 3.5e+19, "conduction_bottom_at": "zone-boundary point k = (0, 0, 1)", "distance_to_the_next_conduction_band_eV": 0.36, "hole_mass_mₑ": 0.75, "hole_masses_by_direction_mₑ": {"in the ab plane": 1.1, "along c": 0.45}, "hole_density_of_states_mass_mₑ": 0.82, "effective_density_of_valence_states_at_300_K_per_cm3": 1.9e+19, "valence_top_at": "zone-boundary point k = (0, 0, 1)", "distance_to_the_next_valence_band_eV": 0.21}, "ground_state": {"method": "r²SCAN+rVV10", "program": "dft", "energy_above_hull_meV_per_atom": 21, "magnetic_order": "none"}, "notes_on_the_results": {"notes": ["The remaining notes are on the crystal's structure and ground state.", "The crystal lies 21 meV per atom above another structure of this formula, a measured one (COD 2107161) in space group Pnma."]}, "run_times": {"this_property": ["r²SCAN+rVV10 single point with band energies, 6 runs (18 atoms, 3×3×3 k-mesh): from 4 s (bands at 20 k-points) to 35 s (bands at 320 k-points) on 16 vCPUs (AMD EPYC), summing to 1.8 min.", "BoltzTraP2, band interpolation and Boltzmann transport (18 atoms, 5 bands, 371 irreducible k-points): 7 s on 4 vCPUs (AMD EPYC).", "Together these used 30 vCPU-minutes."]}}